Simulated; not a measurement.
{"material": "amorphous Hf₅₈Sr₂₉Al₇Zr₆ oxide", "nominal_atomic_percent": {"Al": 2.62, "Hf": 21.68, "O": 62.62, "Sr": 10.84, "Zr": 2.24}, "how_its_cells_were_made": "The learned potential PET-MAD-S 1.6 cooled 6 melts of about 99 atoms (starting temperature 4200 to 4500 K) at 93 to 99 K/ps, with its pressure corrected to DFT's, to 45% of their starting temperature, and then to 300 K in a few ps. VASP, in r²SCAN+rVV10 without spin, then relaxed each glass's atoms and volume at 0 K. Springs kept the hot anions from pairing. So fast a quench leaves more disorder than a real glass has, and the composition may really crystallise or unmix.", "cells": 6, "density": {"method": "The volume that VASP's r²SCAN+rVV10 gave after the learned potential's quench.", "known_error": "It was 4% from the measured density (root mean square) in 45 oxide glasses and dense films.", "g_per_cm3": 7.2}, "thermal_conductivity": {"method": "Calculated by the harmonic theory of Allen and Feldman, in r²SCAN+rVV10 without spin, by our plane-wave PAW DFT code. That relaxed each cell's atoms again at its volume, to 0.003 eV/Å, and found its force constants by perturbation theory, at 500 eV and Γ. They were interpolated to 4×4×4 wavevectors, with the long-ranged forces of the Born charges. A mode's diffusivity sums its couplings to the others by the heat flux, and we gave that sum's delta function a Gaussian's standard deviation of 1 to 1.1 meV, which is four spacings of the lower half of the modes. The modes have Bose–Einstein statistics, and the structure is frozen at every temperature. Anharmonicity, the long free paths of sound waves, any electrons' heat and a film's interfaces are left out.", "known_error": "It usually reads low, and it failed its check on films. For about 55 bulk oxide glasses at room temperature, it gave a median 0.8 of the measured value, and 0.65 to 1.1 for eight in ten. About a quarter of those were measured as diffusivities, which we multiplied by our own heat capacities. For 19 oxide and nitride films the median was 0.8 too, but that range was 0.5 to 1.6, and it predicted the changes between one laboratory's films no better than assuming none. In–Zn and In–Ga–Zn oxides read 0.45 to 0.75, and no oxide of Hf or Zr could be checked. Other temperatures are nearly unchecked, and the cold values can be much lower still, as Si₃N₄'s was at 100 K.", "numerical_tests": "In tests on three to fourteen oxide cells each, other k-points, a higher cutoff or HSE06 moved the value at 300 K by under 2%. Twice the atoms moved Al₂O₃'s by 2%, and SiO₂'s by −1 ± 8%. VASP's force constants, with our own sum, agreed within 3% in two cells.", "cautions": ["Some of these results are doubtful; see the notes after them."], "at_300_k_w_per_m_k": 0.697, "its_standard_error_over_the_cells": 0.008, "by_cell_at_300_k_w_per_m_k": {"1": 0.715, "2": 0.685, "3": 0.696, "4": 0.714, "5": 0.708, "6": 0.665}, "thermal_diffusivity_at_300_k_mm2_per_s": 0.305, "by_temperature_w_per_m_k": {"100 K": 0.37, "150 K": 0.494, "200 K": 0.586, "250 K": 0.651, "300 K": 0.697, "400 K": 0.754, "500 K": 0.786, "600 K": 0.805}, "notes_on_the_results": {"cautions": ["In cell 2, some interpolated modes away from Γ are imaginary, and are left out."]}}, "minimum_thermal_conductivity": {"method": "Cahill and Pohl's formula, for comparison, with the speeds of sound from Voigt's averages of VASP's r²SCAN+rVV10 elastic constants. For those a learned potential proposed how the ions follow a strain.", "known_error": "For about 75 oxides and nitrides, the value at 300 K was a median 1.0 times the measured one, and 0.7 to 1.6 for eight in ten. Such cells' Young's moduli average about a fifth under the measured ones, so the speeds are probably a tenth low.", "longitudinal_and_transverse_speeds_km_per_s": [4.35, 2.35], "at_300_k_w_per_m_k": 0.8, "at_high_temperature_w_per_m_k": 0.86}, "thermodynamics": {"method": "Our harmonic sums over the same r²SCAN+rVV10 modes of our DFT code, at constant volume.", "known_error": "They weren't checked against measurements. They leave out anharmonicity, expansion, the glass transition and the configurational entropy.", "heat_capacity_j_per_g_k": {"100 K": 0.143, "150 K": 0.207, "200 K": 0.256, "250 K": 0.291, "300 K": 0.317, "400 K": 0.35, "500 K": 0.369, "600 K": 0.38}, "vibrational_entropy_at_300_k_j_per_k_and_mole_of_atoms": 21.8, "zero_point_energy_mev_per_atom": 63.9}, "vibrations": {"method": "Our sums over the same harmonic r²SCAN+rVV10 modes and Allen–Feldman diffusivities of our DFT code, with the cells pooled. A participation ratio is 1 where all atoms share a mode's energy equally.", "known_error": "They weren't checked against measurements. In four cells of various glasses, VASP's wavenumbers agreed within about 5 cm⁻¹ (root mean square). So small a cell describes the lowest band poorly, and overstates a localised mode's participation ratio.", "columns": ["per cent of the modes", "their mean diffusivity in mm²/s", "per cent of the conductivity at 300 K", "their mean participation ratio at Γ", "per cent of the infrared intensity at Γ, by the Born charges of every cell"], "by_wavenumber_per_cm": {"0 to 50": [2.4, 0.721, 7.3, 0.2, 0.1], "50 to 100": [9.7, 0.436, 17.6, 0.24, 0.9], "100 to 150": [11.2, 0.352, 16.2, 0.27, 1.8], "150 to 200": [9.7, 0.295, 11.4, 0.32, 3.7], "200 to 250": [8.1, 0.221, 6.9, 0.35, 5.8], "250 to 300": [7.2, 0.24, 6.3, 0.32, 10.2], "300 to 350": [6.7, 0.267, 6.2, 0.32, 13.7], "350 to 400": [6.9, 0.268, 6.0, 0.31, 12.5], "400 to 450": [6.4, 0.27, 5.2, 0.29, 11.6], "450 to 500": [6.5, 0.266, 4.8, 0.29, 10.6], "500 to 550": [6.3, 0.258, 4.1, 0.27, 10.1], "550 to 600": [5.0, 0.259, 3.0, 0.24, 6.6], "600 to 650": [3.4, 0.255, 1.8, 0.22, 4.1], "650 to 700": [3.3, 0.244, 1.5, 0.24, 2.6], "700 to 750": [3.3, 0.193, 1.1, 0.19, 2.1], "750 to 800": [2.5, 0.113, 0.4, 0.11, 1.7], "800 to 850": [0.8, 0.092, 0.1, 0.07, 0.9], "850 to 900": [0.5, 0.038, 0.0, 0.03, 0.7], "900 to 950": [0.2, 0.03, 0.0, 0.02, 0.4]}}, "dielectric_response": {"method": "Perturbation theory in r²SCAN+rVV10 by our DFT code, on a shifted 2×2×2 mesh, with the ions' part from the harmonic modes at Γ. One soft mode can dominate that part in a cell, so these are medians over every cell.", "known_error": "These weren't themselves checked against measurements. In 356 oxide cells both constants were a median 2% above those of a method in VASP, whose static constant erred by about 25% against measured oxides. That one was 1.6 to 1.8 times too high for five of nine films with much La or Zr, and only 0.4 to 0.6 of the four highest measured constants, those of Nb₂O₅, SrTa₂O₆, LaLuO₃ and a bismuth borate.", "electronic_dielectric_constant": 3.81, "static_dielectric_constant": 16.2, "mean_born_charges_e": {"Al": 2.76, "Hf": 4.65, "O": -2.34, "Sr": 2.56, "Zr": 4.82}}, "run_times": ["r²SCAN+rVV10 relaxation, perturbation theory with a field and Allen–Feldman sums in our DFT code, 6 runs (99 atoms): 759 to 878 s each on 16 vCPUs (AMD EPYC)."]}